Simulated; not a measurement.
{"formula": "Na3SmBr6", "space_group": "R-3", "property": "point defect", "of": {"defect": "Na on Sm's site"}, "method": {"name": "r²SCAN+rVV10 supercell at one k-point, searched from several starting structures in PBEsol, corrected for its size, and set against HSE06's band edges", "program": "VASP 6.6.1, with our DFT code for the band edges and the permittivity, and pydefect 0.10.1 for the correction"}, "notes": ["Charges from +4 to −2 were calculated, in a supercell of 50 atoms whose images lie 10.8 Å apart. There, at one mean-value k-point, away from Γ, VASP relaxed 26 defect structures with PBEsol, and then, with r²SCAN+rVV10, the best at each charge that the defect held. A relaxation stops, often at its first step in the second functional, once it is predicted to gain under 4 meV more in the first or 8 meV in the second, and that gain is counted. One that runs out of steps may have up to 50 meV left. The size correction (after Kumagai and Oba) uses a static permittivity of 5.7 to 7.9 by axis.", "The remaining notes are on the crystal's structure and ground state.", "Sm is calculated as trivalent, with its 4f electrons held in the core, so their moment and levels are left out. Its PAW file is pslibrary's, regenerated with an added f projector that was set by agreement with VASP.", "Sm's empty 4f level may really lie below the conduction band, and narrow the gap.", "The gap in r²SCAN+rVV10 is usually too narrow, unless a real 4f level lies inside it."], "caution": "Some of these results are doubtful; see the notes after them.", "structure": {"cell": {"a": 7.297, "c": 20.157}, "sites": [["Na", "3a", 0, 0, 0], ["Na", "6c", 0, 0, 0.3116], ["Sm", "3b", 0, 0, 0.5], ["Br", "18f", 0.0137, 0.3646, 0.252]], "relaxed_in": "r²SCAN+rVV10", "starting_structure": "a calculated one from the Open Quantum Materials Database"}, "values": {"stable_charges": null, "transition_levels": null, "formation_energy_with_fermi_level_at_valence_band_top_eV": null, "formation_energy_with_fermi_level_in_mid_gap_eV": null}, "ground_state": {"method": "r²SCAN+rVV10", "program": "our DFT code", "energy_above_hull_meV_per_atom": 38, "magnetic_order_without_4f_moments": "none"}, "notes_on_the_results": {"notes": ["The band edges are HSE06's, by our DFT code, 5.6 eV apart. Aligned by the mean electrostatic potential, HSE06's valence-band top lies 0.45 eV below r²SCAN+rVV10's, and its conduction-band bottom 0.29 eV above r²SCAN+rVV10's, whose gap is 4.85 eV with the supercell's settings. The 4f electrons of Sm are held in the core, so any band edge, level or trapping that they would bring is left out. Unless it is said below, a deep level stays put while those edges move, so its depth changes by that edge's shift.", "The defect's levels aren't settled, since at a charge of +4 and +3 the whole cell rearranged. Started from the same rearrangement, the perfect supercell gains nothing that matters in PBEsol, so the rearrangement is the defect's own, and reaches too far for this cell.", "The study goes on without counting those runs of the defect, so none of the numbers below is settled. That leaves no calculated state at a charge of +4 and +3, though one there may be stable. It may lie far lower, so any formation energy below may be far too high, and any charge beyond those that were calculated is a guess. As the Fermi level rises through the gap, the defect's charge goes from +2 to −1, then −2. (+2/−1) isn't settled: it comes out 1.04 eV above the valence-band top and 4.55 eV below the conduction-band bottom, but would move towards the trapped hole's level by as much as that one is too deep, divided by its change of charge. The crossing (+2/−2) doesn't depend on that, and lies 1.45 eV above the valence-band top. (−1/−2) lies 2.65 eV above the valence-band top and 2.94 eV below the conduction-band bottom: its hole traps itself on a pair of Br that were 4.06 Å apart. That comes from the closed shell's own orbital, counted from the band edge, which avoids the self-interaction that spreads such a carrier. This level moves with that edge, so HSE06's shift is no part of its depth.", "At a charge of −2, it has 6 Br at 2.93 Å and 2 Na at 3.48 Å, where Sm had 6 Br at 2.85 Å. At a charge of +2, it has 6 Br at 2.85 to 3.11 Å and 1 Na at 3.42 Å, where Sm had 6 Br at 2.85 Å (of which 4 Br are now 3.81 to 5.94 Å away), and lies 4.0 Å off the site, and 2 Br atoms have moved 3.2 to 3.4 Å off their sites, and two Br have formed a bond of 2.41 Å. At a charge of −1 the defect has the trapped hole. It is shared by two Br, which close from 4.06 to 3.01 Å and hold 51% and 46% of its orbital.", "Formation energy, not settled: 1.64 eV with the Fermi level in mid-gap (1.45 eV at the valence-band top and −3.95 eV at the conduction-band bottom), under the conditions of growth that favour the defect most, with chemical potentials, counted from the elements at 0 K, of −2.52 eV for Na and −5.43 eV for Sm, in equilibrium with Br₂ gas at 1000 K and 1 bar, solid NaBr from the Materials Project and solid SmBr₃ from the Materials Project. Under the conditions that favour it least, it costs 3.19 eV more. Where the energy is below zero, the defect would form until it had moved the Fermi level. The competing phases have Sm only as trivalent, so a real phase with another valence could raise the defect's least cost. These energies put the crystal 38 meV per atom above its competing phases of other formulas, so it is taken as level with them, which narrows the chemical potentials' range or fixes them.", "At a charge of −1 the defect can capture an electron from the conduction-band bottom, which frees 2.94 eV. Its luminescence isn't settled, since its levels aren't, so these numbers are only for information. The atoms then move, by 8.7 amu^½ Å in mass-weighted distance, and give 1.45 eV to phonons, so the emission peaks at 1.49 eV. Of that relaxation, 0.26 eV is the correction for the cell's size, mostly for the ions' polarisation beyond it. The motion and its forces are only those within the cell. By the forces that set off that motion, the phonons' mean energy is 18 meV, and so the Huang–Rhys factor is 81. That makes the band 0.38 eV wide at half its height in the cold, and 0.66 eV at 300 K. The two states' parabolas cross 0.38 eV up, which is the classical barrier to capture without light. Any error in HSE06's gap passes into these energies.", "At a charge of +4, +3, +2, +1, −1 and −2 at least one starting structure didn't settle, or rearranged the whole cell, and is left out.", "These further numbers aren't settled. States at a charge of +4 and +3 aren't counted, since the whole cell rearranged. If they are counted, then by r²SCAN+rVV10's own states, at +4, +3, +2, +1, 0, −1 and −2, without the trapped one, (+4/+3) lies 0.12 eV above the valence-band top, and (+3/+2) lies 0.15 eV above the valence-band top.", "At a charge of +2 it has moved so far that it is really an interstitial beside a vacancy. This Na has no valence electron left to give once the defect's charge is −2, so at +2 the further holes are on the host's atoms. Only the nearest neighbours are listed, so longer bonds may be left out.", "The remaining notes are on the crystal's structure and ground state.", "Another structure of this formula, one built by analogy with a form of Na₃GdBr₆, in space group R3, lies 13 meV per atom below the crystal."], "on_the_method": {"known_error": "This sort of defect wasn't checked systematically, but donors' levels deeper than 0.1 eV were 0.4 eV from measured ones on average, and anion vacancies' 0.6 eV; formation energies were 0.5 eV off for Schottky and Frenkel pairs, nearly all in halides, and a like calculation of neutral oxygen vacancies was 0.8 eV off."}}, "run_times": {"this_property": ["Our DFT code, r²SCAN single point, 2 runs (10 atoms): 8 s (50 k-points) and 13 s (5×5×5 k-mesh) on 4 vCPUs (Intel Xeon).", "Our DFT code, r²SCAN single point with band energies, 4 runs (10 atoms): from 11 s (50 k-points, bands at 19 k-points) to 15 s (50 k-points, bands at 47 k-points) on 4 vCPUs (Intel Xeon), summing to 52 s.", "Our DFT code, HSE06 single point with band energies (10 atoms, 16 k-points, bands at 4 k-points): 45 s on 16 vCPUs (Intel Xeon).", "Our DFT code, r²SCAN DFPT Γ-point phonons, permittivity and Born charges with their ground state (10 atoms, 50 k-points, 72-point k-mesh for the field's response in a reduced basis, 256-point k-mesh for the sum of the electric susceptibility): 3.4 min on 16 vCPUs (Intel Xeon).", "pydefect, finite-size charge corrections, 38 runs: 1 to 4 s each on 4 vCPUs, summing to 83 s.", "Its runs, timed or not, include those on the perfect crystal, and any on an element, but not those behind its hull of competing phases."]}}